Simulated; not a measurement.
{"formula": "Ag8Au4Ge", "space_group": "Pm", "property": "plasma frequency and Fermi velocity", "method": {"name": "r²SCAN", "program": "The DFT code and BoltzTraP2 26.3.1", "known_error": "In our tests on 28 metals, its plasma frequencies missed the measured ones by 13% in the median and were mostly too high, most of all in the magnets Fe and FeSn, at 1.7 and 2.6 times the measured."}, "notes": ["BoltzTraP2 interpolated the bands from 1842 irreducible k-points. The sums over the Fermi surface are at 300 K, without spin–orbit coupling. The plasma frequency is Drude's, unscreened. All electrons are taken to have one mean free path λ, which isn't calculated. Correlations that make electrons heavier are left out."], "values": {"plasma_frequency_eV": 5.94, "rms_fermi_velocity_1e5_m_per_s": 9.6, "resistivity_times_mean_free_path_1e-16_ohm_m2": 14.0, "lowest_plasma_frequency_eV": 4.94, "highest_plasma_frequency_eV": 6.94, "resistivity_times_mean_free_path_along_best_axis_1e-16_ohm_m2": 9.96, "resistivity_times_mean_free_path_along_worst_axis_1e-16_ohm_m2": 20.1}, "structure": {"cell": {"a": 4.757, "b": 2.863, "c": 16.976, "beta": 97.08}, "sites": [["Ag", "1a", 0, 0, 0], ["Ag", "1a", 0.0982, 0, 0.472], ["Ag", "1a", 0.2213, 0, 0.7715], ["Ag", "1a", 0.6869, 0, 0.6781], ["Ag", "1b", 0.0322, 0.5, 0.3205], ["Ag", "1b", 0.4887, 0.5, 0.2249], ["Ag", "1b", 0.5304, 0.5, 0.0644], ["Ag", "1b", 0.6226, 0.5, 0.5262], ["Au", "1a", 0.5563, 0, 0.3758], ["Au", "1a", 0.9733, 0, 0.1671], ["Au", "1b", 0.1651, 0.5, 0.622], ["Au", "1b", 0.7748, 0.5, 0.835], ["Ge", "1a", 0.4522, 0, 0.9223]], "relaxed_in": "r²SCAN", "starting_structure": "a calculated one from the Alexandria database"}, "ground_state": {"method": "r²SCAN", "program": "dft", "energy_above_hull_meV_per_atom": 73, "magnetic_order": "none"}, "notes_on_the_results": {"notes": ["The plasma frequency is 6.94 eV along b, 5.76 at 14° from a and 4.94 at 14° from the normal to the ab plane, with a root mean square of 5.94. On their own k-mesh, these sums have 0.26 states per eV and atom at the Fermi level.", "The resistivity times λ is 9.96 × 10⁻¹⁶ Ω m² along b, 15.6 at 12° from a and 20.1 at 12° from the normal to the ab plane, with a harmonic mean of 14.0."]}, "run_times": {"this_property": ["r²SCAN single point with band energies, 11 runs (13 atoms, 196 k-points): from 32 s (bands at 336 k-points) to 1.9 min (bands at 320 k-points) on 16 vCPUs, summing to 15 min.", "BoltzTraP2, band interpolation and Boltzmann transport, 4 runs (13 atoms, 11 bands): from 11 s (99 irreducible k-points) to 24 s (1,842 irreducible k-points) on 4 vCPUs (AMD EPYC), summing to 59 s.", "Together these used 4.1 vCPU-hours."]}}